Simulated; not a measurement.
{"formula": "Ba3WO6", "space_group": "P2_1/c", "property": "infrared spectrum", "method": {"name": "r²SCAN, from the harmonic vibrations at Γ and the Born charges", "program": "dft", "known_error": "In our tests of r²SCAN on 200 measured infrared and Raman lines of 41 crystals, half of the frequencies were within 1.6% and nine in ten within 7%, soft ones worst, but no intensity was compared with a measurement."}, "notes": ["By symmetry, the optical modes are 12Ag + 12Bg, seen in Raman spectra alone; and 17Au + 16Bu, seen in infrared spectra alone.", "Only a few kinds of bond are examined in naming a mode's motion, so it may also stretch others.", "The lines are at their harmonic, transverse frequencies. Stability away from Γ wasn't calculated. Intensities are areas, averaged over directions and for a mole of the formula as it's written. A relative one has the largest as 100, and is null where symmetry forbids the line. Brackets give the direction of the field that is absorbed. Only the main shares of the kinetic energy are given.", "The values leave out spin–orbit coupling.", "The remaining notes are on the crystal's structure and ground state.", "In a wide-gap oxide of Ti, V, Nb, Ta, Mo or W, the gap in r²SCAN is typically 0 to 15% below the measured edge of absorption, by our tests."], "caution": "Some of these results are doubtful; see the notes after them.", "values": {"infrared_active_lines": 33, "strongest_line_cm-1": 295, "its_intensity_km_per_mol": 1520, "total_intensity_km_per_mol": 11262, "highest_polar_longitudinal_frequency_cm-1": 666, "lines": [{"frequency_cm-1": 58, "symmetry": "Au (∥ b)", "relative_intensity": 0, "raman_active": false, "kinetic_energy": "Ba 57%, W 28%, O 16%"}, {"frequency_cm-1": 60, "symmetry": "Bu (⊥ b)", "relative_intensity": 2, "raman_active": false, "kinetic_energy": "Ba 86%"}, {"frequency_cm-1": 63, "symmetry": "Au (∥ b)", "relative_intensity": 1, "raman_active": false, "kinetic_energy": "Ba 88%"}, {"frequency_cm-1": 70, "symmetry": "Ag", "relative_intensity": null, "raman_active": true, "kinetic_energy": "Ba 84%, O 16%"}, {"frequency_cm-1": 76, "symmetry": "Bg", "relative_intensity": null, "raman_active": true, "kinetic_energy": "Ba 78%, O 22%"}, {"frequency_cm-1": 77, "symmetry": "Bu (⊥ b)", "relative_intensity": 4, "raman_active": false, "kinetic_energy": "W 46%, Ba 35%, O 19%", "motion": "shifts WO₆ groups"}, {"frequency_cm-1": 82, "symmetry": "Au (∥ b)", "relative_intensity": 0, "raman_active": false, "kinetic_energy": "Ba 68%, W 25%"}, {"frequency_cm-1": 83, "symmetry": "Ag", "relative_intensity": null, "raman_active": true, "kinetic_energy": "Ba 65%, O 35%"}, {"frequency_cm-1": 85, "symmetry": "Au (∥ b)", "relative_intensity": 0, "raman_active": false, "kinetic_energy": "Ba 72%, W 20%"}, {"frequency_cm-1": 92, "symmetry": "Bu (⊥ b)", "relative_intensity": 13, "raman_active": false, "kinetic_energy": "Ba 67%, W 17%, O 16%"}, {"frequency_cm-1": 96, "symmetry": "Ag", "relative_intensity": null, "raman_active": true, "kinetic_energy": "Ba 91%"}, {"frequency_cm-1": 101, "symmetry": "Bg", "relative_intensity": null, "raman_active": true, "kinetic_energy": "Ba 88%"}, {"frequency_cm-1": 111, "symmetry": "Bg", "relative_intensity": null, "raman_active": true, "kinetic_energy": "Ba 91%"}, {"frequency_cm-1": 111, "symmetry": "Bu (⊥ b)", "relative_intensity": 5, "raman_active": false, "kinetic_energy": "Ba 84%"}, {"frequency_cm-1": 112, "symmetry": "Au (∥ b)", "relative_intensity": 7, "raman_active": false, "kinetic_energy": "Ba 78%, W 16%"}, {"frequency_cm-1": 115, "symmetry": "Au (∥ b)", "relative_intensity": 24, "raman_active": false, "kinetic_energy": "Ba 48%, O 29%, W 23%"}, {"frequency_cm-1": 119, "symmetry": "Bg", "relative_intensity": null, "raman_active": true, "kinetic_energy": "O 78%, Ba 22%", "motion": "turns WO₆ groups"}, {"frequency_cm-1": 123, "symmetry": "Bu (⊥ b)", "relative_intensity": 34, "raman_active": false, "kinetic_energy": "Ba 55%, O 27%, W 18%"}, {"frequency_cm-1": 124, "symmetry": "Bu (⊥ b)", "relative_intensity": 18, "raman_active": false, "kinetic_energy": "Ba 74%"}, {"frequency_cm-1": 138, "symmetry": "Ag", "relative_intensity": null, "raman_active": true, "kinetic_energy": "O 60%, Ba 40%", "motion": "turns WO₆ groups"}, {"frequency_cm-1": 141, "symmetry": "Au (∥ b)", "relative_intensity": 5, "raman_active": false, "kinetic_energy": "Ba 48%, W 31%, O 21%"}, {"frequency_cm-1": 147, "symmetry": "Au (∥ b)", "relative_intensity": 3, "raman_active": false, "kinetic_energy": "Ba 58%, O 26%, W 15%"}, {"frequency_cm-1": 148, "symmetry": "Bu (⊥ b)", "relative_intensity": 8, "raman_active": false, "kinetic_energy": "Ba 58%, O 23%, W 19%"}, {"frequency_cm-1": 149, "symmetry": "Bg", "relative_intensity": null, "raman_active": true, "kinetic_energy": "O 96%", "motion": "turns WO₆ groups"}, {"frequency_cm-1": 150, "symmetry": "Ag", "relative_intensity": null, "raman_active": true, "kinetic_energy": "O 82%, Ba 18%", "motion": "turns WO₆ groups"}, {"frequency_cm-1": 196, "symmetry": "Bg", "relative_intensity": null, "raman_active": true, "kinetic_energy": "O 84%, Ba 16%", "motion": "turns WO₆ groups"}, {"frequency_cm-1": 198, "symmetry": "Au (∥ b)", "relative_intensity": 0, "raman_active": false, "kinetic_energy": "O 85%", "motion": "bends WO₆ groups"}, {"frequency_cm-1": 211, "symmetry": "Au (∥ b)", "relative_intensity": 0, "raman_active": false, "kinetic_energy": "O 91%", "motion": "bends WO₆ groups"}, {"frequency_cm-1": 216, "symmetry": "Ag", "relative_intensity": null, "raman_active": true, "kinetic_energy": "O 98%", "motion": "turns WO₆ groups"}, {"frequency_cm-1": 218, "symmetry": "Bu (⊥ b)", "relative_intensity": 2, "raman_active": false, "kinetic_energy": "O 89%", "motion": "bends WO₆ groups"}, {"frequency_cm-1": 223, "symmetry": "Bu (⊥ b)", "relative_intensity": 2, "raman_active": false, "kinetic_energy": "O 89%", "motion": "bends WO₆ groups"}, {"frequency_cm-1": 248, "symmetry": "Au (∥ b)", "relative_intensity": 0, "raman_active": false, "kinetic_energy": "O 92%", "motion": "bends WO₆ groups"}, {"frequency_cm-1": 268, "symmetry": "Bu (⊥ b)", "relative_intensity": 9, "raman_active": false, "kinetic_energy": "O 73%, W 21%", "motion": "bends WO₆ groups"}, {"frequency_cm-1": 283, "symmetry": "Au (∥ b)", "relative_intensity": 96, "raman_active": false, "kinetic_energy": "O 59%, W 38%", "motion": "bends WO₆ groups"}, {"frequency_cm-1": 295, "symmetry": "Bu (⊥ b)", "relative_intensity": 100, "raman_active": false, "kinetic_energy": "O 66%, W 32%", "motion": "bends WO₆ groups"}, {"frequency_cm-1": 304, "symmetry": "Bu (⊥ b)", "relative_intensity": 96, "raman_active": false, "kinetic_energy": "O 71%, W 27%", "motion": "bends WO₆ groups"}, {"frequency_cm-1": 328, "symmetry": "Au (∥ b)", "relative_intensity": 8, "raman_active": false, "kinetic_energy": "O 68%, W 27%", "motion": "bends WO₆ groups"}, {"frequency_cm-1": 330, "symmetry": "Bu (⊥ b)", "relative_intensity": 10, "raman_active": false, "kinetic_energy": "O 75%, W 21%", "motion": "bends WO₆ groups"}, {"frequency_cm-1": 385, "symmetry": "Ag", "relative_intensity": null, "raman_active": true, "kinetic_energy": "O 100%", "motion": "bends WO₆ groups"}, {"frequency_cm-1": 394, "symmetry": "Au (∥ b)", "relative_intensity": 0, "raman_active": false, "kinetic_energy": "O 87%", "motion": "bends WO₆ groups"}, {"frequency_cm-1": 403, "symmetry": "Bg", "relative_intensity": null, "raman_active": true, "kinetic_energy": "O 100%", "motion": "bends WO₆ groups"}, {"frequency_cm-1": 409, "symmetry": "Bg", "relative_intensity": null, "raman_active": true, "kinetic_energy": "O 100%", "motion": "bends WO₆ groups"}, {"frequency_cm-1": 412, "symmetry": "Ag", "relative_intensity": null, "raman_active": true, "kinetic_energy": "O 100%", "motion": "bends WO₆ groups"}, {"frequency_cm-1": 414, "symmetry": "Ag", "relative_intensity": null, "raman_active": true, "kinetic_energy": "O 100%", "motion": "bends WO₆ groups"}, {"frequency_cm-1": 442, "symmetry": "Bg", "relative_intensity": null, "raman_active": true, "kinetic_energy": "O 100%", "motion": "bends WO₆ groups"}, {"frequency_cm-1": 488, "symmetry": "Bu (⊥ b)", "relative_intensity": 42, "raman_active": false, "kinetic_energy": "O 98%", "motion": "stretches W–O antisymmetrically"}, {"frequency_cm-1": 492, "symmetry": "Au (∥ b)", "relative_intensity": 82, "raman_active": false, "kinetic_energy": "O 98%", "motion": "stretches W–O antisymmetrically"}, {"frequency_cm-1": 499, "symmetry": "Bu (⊥ b)", "relative_intensity": 78, "raman_active": false, "kinetic_energy": "O 98%", "motion": "stretches W–O antisymmetrically"}, {"frequency_cm-1": 508, "symmetry": "Au (∥ b)", "relative_intensity": 21, "raman_active": false, "kinetic_energy": "O 96%", "motion": "stretches W–O antisymmetrically"}, {"frequency_cm-1": 517, "symmetry": "Bu (⊥ b)", "relative_intensity": 70, "raman_active": false, "kinetic_energy": "O 97%", "motion": "stretches W–O antisymmetrically"}, {"frequency_cm-1": 536, "symmetry": "Ag", "relative_intensity": null, "raman_active": true, "kinetic_energy": "O 100%", "motion": "stretches W–O antisymmetrically"}, {"frequency_cm-1": 547, "symmetry": "Au (∥ b)", "relative_intensity": 0, "raman_active": false, "kinetic_energy": "O 92%", "motion": "stretches W–O antisymmetrically"}, {"frequency_cm-1": 554, "symmetry": "Bg", "relative_intensity": null, "raman_active": true, "kinetic_energy": "O 100%", "motion": "stretches W–O antisymmetrically"}, {"frequency_cm-1": 556, "symmetry": "Ag", "relative_intensity": null, "raman_active": true, "kinetic_energy": "O 100%", "motion": "stretches W–O antisymmetrically"}, {"frequency_cm-1": 629, "symmetry": "Bg", "relative_intensity": null, "raman_active": true, "kinetic_energy": "O 100%", "motion": "stretches W–O antisymmetrically"}, {"frequency_cm-1": 785, "symmetry": "Bg", "relative_intensity": null, "raman_active": true, "kinetic_energy": "O 100%", "motion": "stretches W–O symmetrically"}, {"frequency_cm-1": 787, "symmetry": "Ag", "relative_intensity": null, "raman_active": true, "kinetic_energy": "O 100%", "motion": "stretches W–O symmetrically"}]}, "structure": {"cell": {"a": 6.153, "b": 6.293, "c": 10.643, "beta": 124.6}, "sites": [["Ba", "2a", 0, 0, 0], ["Ba", "4e", 0.2588, 0.0385, 0.7479], ["W", "2d", 0.5, 0, 0.5], ["O", "4e", 0.2006, 0.0383, 0.2911], ["O", "4e", 0.2904, 0.6759, 0.0413], ["O", "4e", 0.3897, 0.2515, 0.0584]], "relaxed_in": "r²SCAN", "starting_structure": "a calculated one from the Alexandria database"}, "ground_state": {"method": "r²SCAN", "program": "dft", "energy_above_hull_meV_per_atom": 27, "magnetic_order": "none"}, "notes_on_the_results": {"notes": ["The second strongest line, at 304 cm⁻¹, is 96% as strong as the strongest, so a small error could make them change places.", "The Born charges, as means over directions and each element's atoms, are 2.89 for Ba, 7.53 for W and −2.70 for O. A line's dipole needn't follow from the mean Born charges, since their principal values run from −4.58 to −1.64 for O.", "The remaining notes are on the crystal's structure and ground state.", "The crystal lies 27 meV per atom above another structure of this formula, one built by analogy with a form of Sr₃WO₆, in space group P1."]}, "run_times": {"this_property": ["r²SCAN DFPT Γ-point phonons, permittivity and Born charges with their ground state (20 atoms, 36 k-points, further k-points of its own for the field's response): 35 s on 16 vCPUs (AMD EPYC)."]}}